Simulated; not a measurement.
{"formula": "Co2AlSi2", "space_group": "P-3m1", "property": "core-level binding energy in X-ray photoemission", "of": {"line": "Co 2p3/2"}, "method": {"name": "HSE06 without the valence electrons' spin–orbit coupling, with a core electron lifted to the Fermi level on one atom in a supercell of 40 atoms, and the valence electrons relaxed (ΔSCF)", "program": "dft", "known_error": "In our tests without moments, this calculation in HSE06 put 15 measured lines of elements past Ti too low by 0.4 to 2.8 eV, so only differences between one element's crystals should be set against measurements."}, "notes": ["The energies are the calculation's own, with no measured line to set their scale. In the supercell, the DFT code's search for a lower state of the electrons was off. Satellites, vibrations and surfaces are left out.", "The remaining notes are on the crystal's structure and ground state.", "A real form can lie above another if it is made at high pressure or temperature. DFT can also misrank two forms, as r²SCAN puts rutile above anatase, and hcp Co above bcc.", "r²SCAN puts the magnetic metals Cr, Fe and Co too low in energy beside many of their compounds, so one that has been made can seem unstable, most of all where that element is among its competing phases."], "structure": {"cell": {"a": 3.894, "c": 4.583}, "sites": [["Co", "2d", "1/3", "2/3", 0.1618], ["Al", "1a", 0, 0, 0], ["Si", "2d", "1/3", "2/3", 0.6519]], "relaxed_in": "r²SCAN", "starting_structure": "a calculated one from the Materials Project"}, "values": {"binding_energy_from_the_fermi_level_eV": 776.14, "counted_from": "the Fermi level"}, "ground_state": {"method": "r²SCAN", "program": "dft", "energy_above_hull_meV_per_atom": 31, "magnetic_order": "none"}, "notes_on_the_results": {"notes": ["The same calculation in plain r²SCAN gives 781.16 eV. Part of that difference is the core's own, and alike in all of the element's crystals.", "The remaining notes are on the crystal's structure and ground state.", "The crystal lies 31 meV per atom above another structure of this formula, one from our own calculations in space group P3m1."]}, "run_times": {"this_property": ["HSE06 single point (5 atoms, 8×8×8 k-mesh): 44 s on 16 vCPUs (AMD EPYC).", "HSE06 ΔSCF core-level binding energy from a ground state and a spin-polarised core-hole run (40 atoms, 4×4×4 k-mesh): 22 min on 32 vCPUs (AMD EPYC).", "r²SCAN single point (5 atoms, 8×8×8 k-mesh): 6 s on 4 vCPUs (AMD EPYC).", "r²SCAN ΔSCF core-level binding energy from a ground state and a spin-polarised core-hole run (40 atoms, 4×4×4 k-mesh): 82 s on 16 vCPUs (AMD EPYC).", "Together these used 13 vCPU-hours."]}}